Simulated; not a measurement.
{"property": "binding energies and charge levels of a defect pair", "host": "zinc-blende GaSb", "formula": "GaSb", "space_group": "F-43m", "defect": "Te on a site of Sb next to Te on a site of Sb", "symbol": "Te_Sb–Te_Sb", "method": "The defects' values and the gaps are calculated by DFT, and not measured. The main ones are the hybrid HSE06's, with r²SCAN's beside them where those were obtained. The program is the DFT code, a plane-wave PAW code, at 420 eV, with one mean-value k-point in each supercell. In every functional the cell is held at r²SCAN's lattice, and the host's sites and the distances between them are r²SCAN's. At each charge r²SCAN relaxed many starts in the small cell (sites, bonds made or broken, spins and random moves), and the best of those in the main cell. HSE06 then relaxed the best few at the charges that might be stable, with further starts where a carrier might settle on one atom. In the main cell the lowest states' energies add r²SCAN's change from that k-point to a 2×2×2 mesh. Charged cells have Kumagai and Oba's correction (Phys. Rev. B 89, 195205), by our own code, with the static permittivity. Band edges are the perfect crystal's in the same functional, a hybrid's from a coarse mesh plus r²SCAN's change to a fine one, and they aren't shifted to the measured gap. As a check of the size, r²SCAN's lowest structures were relaxed again in the large cell. There is no spin–orbit coupling, dispersion term or vibrational energy. Each run's spin is collinear and fixed. Open shells with no net spin were tried only on dangling bonds in a covalent crystal, or where some moments had turned over by themselves. Holes on separate anions were mostly tried only with parallel spins, so their net spin is undecided.", "known_error": "Against 60 measured levels of pairs, most of them in Si and none a deep one in an oxide, this method's HSE06 missed by 0.09 eV on average and by at most 0.42, so close levels or spins may be in the wrong order, and 14 of the 60 came out metastable or at or beyond a band's edge. Against 18 measured binding energies HSE06 missed by 0.21 eV on average and by at most 0.74, nearly always binding too strongly. Other functionals' values weren't checked against measurements. Levels in wide-gap oxides and nitrides are probably less sure, since they move with the share of exact exchange. The large cell moved about 95% of r²SCAN's levels and bindings by 0.09 eV or less, though it tends to move a layered host's further. Searching 61 defects again, with three times the random moves, found a lower state in HSE06 for 5 of them, by 0.2 to 0.5 eV, and at 7 of 183 stable charges.", "definitions": "The two parts are nearest neighbours of their kinds of site, and an interstitial lies beside its partner or on an atom beside it. A binding energy is the separate parts' energy less the pair's, so it's positive where they attract. At a fixed charge the parts share it in the cheapest way that their counted states allow, which may leave a hole (h⁺) or an electron (e⁻) to the crystal. At a given Fermi level each has its own stable charge, and electrons come and go at that level. A neutral defect is the lowest of its neutral state and its charged ones with their carriers given to the crystal, at the band's edge or self-trapped. Each charge has the lowest sites, shape and spin that were found for it, so a level may join states on unlike sites. Levels are thermodynamic. Stable charges, structures and unlabelled values are HSE06's. A level at or just beyond an edge is of a localised state, and may lie inside the real gap, above all where HSE06's is too narrow. Another functional's values are for the same charges, from its own valence band, and may lie outside its own gap. They're left out where no such state was obtained in it, or its lowest isn't counted. A state isn't counted if a carrier has over 30% of its weight spread on the far half of the atoms, so shallow, hydrogen-like levels are missing, and such a donor or acceptor shows as charged across the gap. Nor is one in which the host breaks down at an extreme charge, by joining its anions with more holes than the parts bring or by further atoms leaving their sites, though most that have a milder charge's shape do count, as do most pairs with v_O at +2. Such states weren't searched in full. A state's energy is its cell's less the perfect cell's, with its electrons exchanged at the valence band's top and no reservoir for its atoms. Its nearest atoms are in Å from its middle. An atom's moment is the spin in its share of the cell, which can be a neighbour's dangling bond's. A small v is a vacancy.", "notes_with_values_in_HSE06_unless_they_name_another_method": [], "band_gap_eV": {"HSE06": 0.76, "r2SCAN": 0.41}, "binding_energies": {"at_fixed_charge": [{"reaction": "Te_Sb(+1) + Te_Sb(+1) → Te_Sb–Te_Sb(+2)", "binding_eV": {"HSE06": -0.22, "r2SCAN": -0.21, "r2SCAN_in_the_large_cell": -0.21}}], "by_fermi_level_in_HSE06": [{"fermi_level": "the valence band's top", "reaction": "Te_Sb(+1) + Te_Sb(+1) → Te_Sb–Te_Sb(+2)", "binding_eV": {"HSE06": -0.22}}, {"fermi_level": "mid-gap", "reaction": "Te_Sb(+1) + Te_Sb(+1) → Te_Sb–Te_Sb(+2)", "binding_eV": {"HSE06": -0.22}}, {"fermi_level": "the conduction band's bottom", "reaction": "Te_Sb(+1) + Te_Sb(+1) → Te_Sb–Te_Sb(+2)", "binding_eV": {"HSE06": -0.22}}], "between_neutral_defects_in_HSE06": {"binding_eV": {"HSE06": -0.22}, "with_their_carriers_in_the_crystal": ["Te_Sb–Te_Sb(+2)", "Te_Sb(+1)"]}, "further_apart_in_r2SCAN": {"charge": 2, "about": "Some pairings beyond nearest neighbours, on the nearest pair's kinds of site, each relaxed once at its spin, with no search. A negative energy means that it's bound more strongly.", "pairings": [{"sites_apart_Å": 6.13, "energy_above_the_nearest_pair_eV": {"r2SCAN": -0.07}}]}}, "stable_charges_in_HSE06": [2], "charge_transition_levels": [], "parts_alone": {"Te_Sb": {"stable_charges_in_HSE06": [1], "charge_transition_levels": []}}, "states": [{"method": "HSE06, with r²SCAN's change to the finer mesh in its energy", "charge": 2, "stable_for_fermi_levels_eV": [0.0, 0.76], "net_spin_μB": 0, "structure": "One Te lies on a 4-fold site of Sb, with 4 Ga at 2.73 to 2.78 Å. One Te lies on a 4-fold site of Sb, with 4 Ga at 2.74 to 2.78 Å. Those two atoms are 4.34 Å apart.", "energy_eV": {"HSE06": -991.812}, "of_which_Kumagai_Oba_correction_eV": 0.281, "nearest_atoms": ["Te -1.54 1.54 0.00", "Te 1.54 -1.54 0.00", "Ga 0.00 0.00 1.66", "Ga -3.15 -0.06 -1.59", "Ga 0.06 3.15 -1.59", "Ga -0.06 -3.14 -1.58", "Ga 3.14 0.06 -1.59", "Ga 3.14 -3.14 1.61", "Ga -3.14 3.14 1.61"]}, {"method": "HSE06, with r²SCAN's change to the finer mesh in its energy", "charge": 0, "stable_for_fermi_levels_eV": null, "net_spin_μB": 0, "structure": "One Te lies on a 4-fold site of Sb, with 4 Ga at 2.69 to 2.85 Å. One Ga lies between the sites, with 2 Sb at 2.74 Å, 1 Te at 2.85 Å and 3 Ga at 3.07 to 3.09 Å. One Te lies on a 4-fold site of Sb, with 3 Ga at 2.69 to 2.70 Å. A 4-fold site of Ga is empty, 2.82 Å from the Te, 1.87 Å from the Ga and 2.51 Å from the Te.", "energy_eV": {"HSE06": -990.085}, "of_which_Kumagai_Oba_correction_eV": 0}], "search": {"charges_tried": [-2, -1, 0, 1, 2, 3, 4], "r2SCAN_relaxations_in_the_small_cell": 309, "r2SCAN_relaxations_in_the_main_cell": 29, "HSE06_relaxations": 4}, "host_crystal": {"lattice": "relaxed in r²SCAN", "primitive_cell_Å": ["3.0663 -3.0663 0.0000", "-3.0662 0.0000 -3.0659", "3.0663 3.0663 0.0000"], "atoms_Å": ["Ga 3.0663 3.0663 0.0000", "Sb 1.5332 -1.5332 -1.5330"], "static_permittivity_in_r2SCAN_xx_yy_zz": [16.8, 16.8, 16.8], "supercells": {"small": {"atoms": 64, "nearest_image_Å": 12.3}, "main": {"atoms": 216, "nearest_image_Å": 18.4, "matrix": [[3, 6, 3], [3, 0, 3], [3, 0, -3]], "k_point": [0.23, -0.23, -0.25]}, "large": {"atoms": 384, "nearest_image_Å": 24.5}}}, "run_times": ["search of many r²SCAN relaxations, four at a time, in the small cell, 9 runs (64 atoms): 905 to 3,422 s each on 16 vCPUs (AMD EPYC).", "r²SCAN relaxation, in the main cell, 31 runs: 6 to 26 s each on one H100.", "HSE06 band edges, in the primitive cell (2 atoms): 10 s on 32 vCPUs (AMD EPYC).", "r²SCAN band edges, in the primitive cell, 2 runs (2 atoms): 6 to 26 s each on 32 vCPUs (AMD EPYC).", "HSE06 relaxation, in the main cell, 5 runs: 19 to 84 s each on one H100.", "r²SCAN single point, in the main cell on 2×2×2 k-points, 11 runs: 12 to 27 s each on one H100.", "r²SCAN single point, in the main cell, 3 runs: 5 to 6 s each on one H100.", "r²SCAN relaxation, in the large cell, 3 runs: 14 to 17 s each on one H100."]}